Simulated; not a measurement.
{"what": "the Al 2p, Ti 2p and O 1s XPS lines at a defect", "defect": "Al in place of N", "place": "2.6 Å from the electrode's outer plane at interface 1", "stack": "amorphous HfO₂ between TiN(001) electrodes", "series": ["XPS lines: The electrode's outermost N site at interface 1, in a stack of amorphous HfO₂ between TiN(001) electrodes, by what takes it"], "model": "The clean cell has 289 atoms and an area of 116 Å², with sides of 10.8 and 10.8 Å. It repeats the electrode and the oxide with no vacuum, so it's a shorted capacitor with two interfaces, whose outer planes of metal are 18.8 Å apart. The electrode is 5 atomic planes of rock-salt TiN(001). It has r²SCAN's lattice. The oxide has its exact formula, with no further oxygen for the electrode. So thin a glass lies partly in layers along the electrodes. The learned potential PET-MAD melted the oxide and cooled it over 19 ps to its bulk's density, with springs that kept the electrode whole and the layers from mixing. r²SCAN took the lowest of 3 such stacks, tried 14 local disturbances on it (none of the last round lowered it by over 0.06 eV), and relaxed its atoms and period. It is one model, and a real interface has many structures. A barrier comes from a straight line through the oxide's inner potentials, extended towards the metal, though in a glass they can bend. ", "method": "XPS binding energies by ΔSCF in VASP 6.6.1, with plane waves to 420 eV and PAW potentials, in the meta-GGA r²SCAN, the meta-GGA LAK and the GGA PBEsol, each self-consistent. A binding energy is the total energy with one core electron taken from one atom, less the ground state's, with the atoms held. The valence electrons relax about the hole. The hole is spherical and has no spin, and the other core electrons are frozen, so there are no multiplets, spin–orbit splittings, satellites or widths. The structures were relaxed beforehand in our DFT code's r²SCAN. The runs have the one k-point (¼, ¼, 0), 0.2 eV of Gaussian smearing and no spin. The electron goes to the Fermi level, so the cell stays neutral. The hole's periodic images are removed by this study's own model of a Gaussian charge between grounded plates, with the oxide's calculated optical permittivity. The metal's electrons screen the hole, partly on its own atom, whose gain is counted in the bands within about 1 eV of the Fermi level. Holes are made only in the metal and within about 5.5 Å of it, since in so small a cell a further one and its images can pull the oxide's conduction band down to the Fermi level. The defect has the lowest form that a search found near its site, from starts that were built by rule or proposed by learned potentials. It's named as it was built, and its bonds show what it became. Only a few of the added and near atoms have a hole. Most near ones were picked for a bond to an added atom or for the largest change of their potential in our DFT code, so they aren't typical. The Fermi level sets its charge. Its own images are removed by that model too, with the static permittivity and a charge that is fitted to the far atoms' levels. The PAW files are Al_GW, Hf_sv_GW, N, O and Ti_sv. Where mixing didn't settle, a run went on by direct minimisation, and any error from FEXCP is that first try's.", "known_errors": "Against measurements, this study's HSE06 values (r²SCAN's at metals) were off on average by 0.32 eV (28.4%) in 55 shifts of atoms at interfaces or defects (with the right sign in 50 of the 51 of 0.3 eV or more), 0.33 eV (12.1%) in 16 shifts between layers (with the right sign in 16 of the 16 of 0.3 eV or more) and 0.42 eV (42% of a typical shift of 1 eV) in 38 lines counted from another element's or from a metal's Fermi level. Our marks are 25% with nine right signs in ten for each of the first two groups, and 0.5 eV for the third. By those, the first misses. Without GeO₂'s values, whose miss led us to change Ge's PAW file, the first group was 0.29 eV (26.6%) off, and the first misses. 49 more measured values have no calculated one. A measured peak's assignment to a bonding is itself often inferred, and some were measured on another shell, as Ga's and Ge's 3d. Of the shifts in the first two groups, O's 12 were 0.50 eV (32.1%) off. As a test of the frozen core, HSE06's shifts between gas molecules were set against all-electron ΔSCF in PySCF: Al 2p was, on average over 2 shifts, 0.15 eV (12%) off; Ti 2p was, in one shift, 0.29 eV (7%) too large; O 1s was, on average over 15 shifts, 0.02 eV (1%) off. The oxide's binding energies include this model's interface dipole, and are probably too high: against 18 measurements, such stacks' barriers for electrons in our DFT code's HSE06 were 0.8 eV off on average (25%) with oxidised interfaces and 1.3 eV (42%) with stoichiometric ones, mostly too low. In r²SCAN, in two stacks on Ru, a 4 × 4 mesh of k-points lowered the metal's line by 0.12 to 0.13 eV, which can be most of a metal atom's shift, and six of the oxide's by up to 0.06 eV (6% of a shift of 1 eV). In four stacks, twice the area moved eight of the oxide's lines by −0.07 to +0.12 eV. It raised most those whose hole draws part of an electron into the oxide, as happens where the barrier is low. ", "notes": ["With the defect, Al290 lies 2.7 Å from the site of N113, on which it was put; 15 bonds beyond the defect's own atoms have formed or broken, so the changes include a rearrangement of the stack."], "conventions": "A shift is positive where the binding energy is higher, and counts from a layer's mean line in the clean stack: Ti 2p from that of the electrode and O 1s from that of the amorphous HfO₂. A mean line is that of the layer's regular inner atoms, with their mean initial state and the mean screening of up to three of them. In the oxide they are those 3 to 5.5 Å from the metal, which screens them more than it would a thick film, and so unevenly that this zero is uncertain by a few tenths of an eV. A shift's initial-state part is that of the core's Kohn–Sham level in the ground state, and its final-state part is the rest, which comes from how the hole is screened. Each binding energy is calculated as a difference from the same line in a gas, and put on an absolute scale by the measured Al 2p at 79.33 eV in Al(C₅H₇O₂)₃ (as given in Schaaf, Lawrence Berkeley Laboratory preprint LBL-4176, 1975, on an old scale that is probably about 0.2 eV low), Ti 2p₃/₂ at 465.4 eV in TiCl₄ (as given in Kahk, Faraday Discuss., 236, 364, 2022) and O 1s at 539.9 eV in H₂O (as given in Huang, J. Chem. Theory Comput., 20, 7990, 2024). A shift uses no measured value. Bader charges are our DFT code's, in r²SCAN, without the hole. Atoms keep their numbers in the clean stack. A depth counts from the plane that divides two layers, which an interface's own atoms can lie on either side of. Added atoms follow the last. A change is an atom's binding energy with the defect, less its own in the clean stack. Places in Å count from the defect's centre, with z across the layers.", "mean_lines_of_the_clean_stack": [{"line": "Ti 2p", "layer": "electrode", "inner_atoms": 13, "of_which_a_hole_counts_in_the_mean": 1, "shift_eV": "the zero", "Ti 2p₃/₂ binding energy from the Fermi level, eV": {"r²SCAN": 455.18, "LAK": 455.05, "PBEsol": 455.61}, "standard_deviation_of_their_initial_state_shifts_in_PBEsol_eV": 0.03}, {"line": "O 1s", "layer": "amorphous HfO₂", "inner_atoms": 30, "of_which_a_hole_counts_in_the_mean": 3, "shift_eV": "the zero", "O 1s binding energy from the Fermi level, eV": {"r²SCAN": 531.38, "LAK": 531.43, "PBEsol": 531.34}, "standard_deviation_of_their_initial_state_shifts_in_PBEsol_eV": 0.25, "part of the line that is screening by the other layers, in the continuum model, eV": -0.3}], "the_same_atoms_in_the_clean_stack": [{"atom": "Ti125", "place": "in the electrode's outer plane at interface 1", "bonds_angstrom": {"N91": 2.072, "N114": 2.084, "N113": 2.102, "N122": 2.148, "N121": 2.16, "O144": 2.195}, "bader_charge": 1.83, "Ti 2p shift, eV": {"r²SCAN": -0.01, "LAK": -0.01, "PBEsol": -0.01}, "parts_of_PBEsol's_shift_eV": {"initial_state": 0.01, "final_state": -0.02}, "Ti 2p₃/₂ binding energy from the Fermi level, eV": {"r²SCAN": 455.17, "LAK": 455.04, "PBEsol": 455.6}}, {"atom": "O153", "place": "4.3 Å into the amorphous HfO₂ from the electrode's outer plane at interface 1", "bonds_angstrom": {"Hf221": 1.911, "Hf281": 2.031}, "bond_angles_degrees": [126], "bader_charge": -1.29, "O 1s shift, eV": {"r²SCAN": -0.64, "LAK": -0.61, "PBEsol": -0.64}, "parts_of_PBEsol's_shift_eV": {"initial_state": -0.72, "final_state": 0.08}, "O 1s binding energy from the Fermi level, eV": {"r²SCAN": 530.74, "LAK": 530.82, "PBEsol": 530.7}, "its_gain_of_electrons_with_the_hole_in_r²SCAN": 0.0}], "with_the_defect": [{"place": "2.6 Å into the amorphous HfO₂ from the electrode's outer plane at interface 1", "new_bonds_angstrom": {"Ti119–O246": 2.41, "O144–Hf224": 2.2, "O144–Al290": 1.92, "O148–Hf195": 2.09, "O150–Al290": 1.89, "O153–Hf224": 2.15, "O153–Al290": 1.84, "O182–Hf189": 2.38, "O193–Al290": 1.85, "O207–Hf219": 2.35, "O208–Hf222": 2.74, "O223–Hf224": 2.02, "O289–Al290": 1.9}, "broken_bonds_angstrom": {"Ti125–O144": 3.47, "O148–Hf224": 3.24, "O153–Hf281": 3.21, "O182–Hf224": 3.09, "Hf192–O226": 2.84, "Hf195–O242": 3.07, "O201–Hf224": 3.38}, "atoms_with_a_hole": [{"atom": "Al290", "which": "added", "place": "2.6 Å into the amorphous HfO₂ from the electrode's outer plane at interface 1", "bonds_angstrom": {"O153": 1.842, "O193": 1.849, "O150": 1.895, "O289": 1.901, "O144": 1.924}, "bader_charge": 2.5, "Al 2p binding energy from the Fermi level, eV": {"r²SCAN": 75.48, "LAK": 75.57, "PBEsol": 75.34}, "its_gain_of_electrons_with_the_hole_in_r²SCAN": 0.1}, {"atom": "Ti125", "which": "3.5 Å from the defect's centre", "place": "in the electrode's outer plane at interface 1", "bonds_angstrom": {"N122": 1.981, "N91": 2.022, "N114": 2.055, "N121": 2.129}, "bader_charge": 1.29, "Ti 2p shift, eV": {"r²SCAN": -0.71, "LAK": -0.69, "PBEsol": -0.73}, "parts_of_PBEsol's_shift_eV": {"initial_state": -0.83, "final_state": 0.1}, "Ti 2p₃/₂ binding energy from the Fermi level, eV": {"r²SCAN": 454.47, "LAK": 454.37, "PBEsol": 454.88}, "change_eV": {"r²SCAN": -0.7, "LAK": -0.67, "PBEsol": -0.72}, "parts_of_PBEsol's_change_eV": {"initial_state": -0.84, "final_state": 0.12}}, {"atom": "O153", "which": "bonded to the added Al", "place": "4.4 Å into the amorphous HfO₂ from the electrode's outer plane at interface 1", "bonds_angstrom": {"Al290": 1.842, "Hf221": 2.009, "Hf224": 2.155}, "bond_angles_degrees": [102, 104, 131], "bader_charge": -1.46, "O 1s shift, eV": {"r²SCAN": 0.58, "LAK": 0.59, "PBEsol": 0.55}, "parts_of_PBEsol's_shift_eV": {"initial_state": 0.26, "final_state": 0.29}, "O 1s binding energy from the Fermi level, eV": {"r²SCAN": 531.96, "LAK": 532.02, "PBEsol": 531.89}, "its_gain_of_electrons_with_the_hole_in_r²SCAN": 0.0, "change_eV": {"r²SCAN": 1.22, "LAK": 1.2, "PBEsol": 1.19}, "parts_of_PBEsol's_change_eV": {"initial_state": 0.98, "final_state": 0.21}}], "near_atoms_angstrom": {"Al290": [0.0, 0.0, 0.0], "O153": [0.49, -0.06, 1.77], "O193": [-0.37, 1.75, -0.48], "O150": [1.8, 0.34, -0.46], "O289": [0.27, -1.84, -0.41], "O144": [-1.77, -0.21, 0.73], "Hf229": [-1.85, -2.14, -0.28], "Hf281": [2.47, -1.61, -0.21], "Hf176": [1.59, 2.46, -0.47], "Hf266": [-2.52, 1.62, -0.2], "Hf224": [-1.35, 0.27, 2.83], "Ti124": [0.35, -2.15, -2.61], "O237": [1.49, 2.64, 1.6], "Ti118": [-0.48, 2.17, -2.65], "O270": [-1.95, 2.09, 1.96], "Ti117": [2.19, 0.41, -2.66], "Hf221": [1.8, 1.06, 2.82], "Ti125": [-2.27, -0.41, -2.7]}, "PBEsol's initial-state changes of the near atoms' lines, with no hole, eV": {"O153 1s": 0.98, "O193 1s": 0.94, "O150 1s": 1.04, "O289 1s": 0.63, "O144 1s": 0.51, "Hf229 4f": 0.27, "Hf281 4f": 0.32, "Hf176 4f": 0.41, "Hf266 4f": 0.66, "Hf224 4f": -0.15, "Ti124 2p": -0.26, "O237 1s": 0.21, "Ti118 2p": -0.26, "O270 1s": 0.12, "Ti117 2p": -0.4, "Hf221 4f": 0.74}}], "agreement_of_the_functionals_on_the_changes": {"margin": 0.1, "all methods": {"on_each_atom's_sign": {"agree": 2, "disagree": 0}, "on_each_pair's_order": {"agree": 1, "disagree": 0}}, "LAK against r²SCAN": {"on_each_atom's_sign": {"agree": 2, "disagree": 0}, "on_each_pair's_order": {"agree": 1, "disagree": 0}, "mean_difference": 0.005, "mean_absolute_difference_as_percent_of_the_mean_size": 2.6, "mean_absolute_difference_in_changes_between_atoms_as_percent_of_their_mean_size": 2.6}, "PBEsol against r²SCAN": {"on_each_atom's_sign": {"agree": 2, "disagree": 0}, "on_each_pair's_order": {"agree": 1, "disagree": 0}, "mean_difference": -0.025, "mean_absolute_difference_as_percent_of_the_mean_size": 2.6, "mean_absolute_difference_in_changes_between_atoms_as_percent_of_their_mean_size": 0.5}}, "median minutes for one hole on 32 CPUs, with each functional starting from the last one's orbitals": {"PBEsol": 15.5, "r²SCAN": 11.0, "LAK": 10.3}, "run_times": ["single points of the ground state in VASP, in PBEsol, then r²SCAN, then LAK, 2 runs (289 atoms): 1,468 to 2,545 s each on 32 vCPUs (AMD EPYC, Intel Xeon).", "single points with a core hole in VASP, in PBEsol, then r²SCAN, then LAK, 9 runs (289 atoms): 1,088 to 2,929 s each on 32 vCPUs (AMD EPYC, Intel Xeon)."]}